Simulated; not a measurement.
{"formula": "MgAu3Sn", "space_group": "Pmmn", "property": "Mössbauer parameters", "of": {"nucleus": "197Au"}, "method": {"name": "r²SCAN", "program": "dft", "known_error": "Those of linear gold(I) were 11 to 38% too small, and those of square-planar gold(III) up to 1.9 mm/s off, most of all where the measured one is near zero."}, "notes": ["Spin–orbit coupling is left out, which can move the gradients at and beside Au and Sn. In our tests it moved some heavy elements' by next to nothing, and Bi's in Bi₂Se₃ by over half.", "Where the asymmetry is near 1, the signs and Vzz's axis say little.", "The line was fitted to shifts from −1.47 to +2.45 mm/s, so one outside that range may be further off."], "values": {"sites": {"Au1": {"isomer_shift_mm_per_s": null, "quadrupole_splitting_mm_per_s": 2.18, "Vzz_1e21_V_per_m2": 18.6, "asymmetry": 0.81, "Vzz_axis": "along c"}, "Au2": {"isomer_shift_mm_per_s": null, "quadrupole_splitting_mm_per_s": -1.55, "Vzz_1e21_V_per_m2": -13.4, "asymmetry": 0.78, "Vzz_axis": "towards a neighbouring Au"}}}, "structure": {"origin_choice": 2, "cell": {"a": 4.342, "b": 5.711, "c": 8.056}, "sites": [["Mg", "2a", 0.25, 0.25, 0.0598], ["Au", "2b", 0.25, 0.75, 0.1417], ["Au", "4e", 0.25, 0.5099, 0.7399], ["Sn", "2a", 0.25, 0.25, 0.4375]], "relaxed_in": "r²SCAN", "starting_structure": "a calculated one from the Alexandria database"}, "ground_state": {"method": "r²SCAN", "program": "dft", "energy_above_hull_meV_per_atom": 67, "magnetic_order": "none"}, "notes_on_the_results": {"notes": ["The parameters are for atoms at rest. Velocities are for the γ ray of 77.3 keV. The splitting has the sign of eQVzz, for the ground level's tabulated quadrupole moment Q of +547 mb (Stone, IAEA, INDC(NDS)-0833, 2021). A site's number counts its element's sites in the structure's order.", "At Au1 the isomer shift comes out as +3.13 mm/s.", "At Au2 the isomer shift comes out as +1.89 mm/s.", "By Löwdin's projections in the DFT code, Au1's d orbitals hold 9.80 electrons, and dxy + dx²−y² − (dxz + dyz)/2 − dz² is −0.04, with z along the axis of Vzz; Au2's d orbitals hold 9.71 electrons, and dxy + dx²−y² − (dxz + dyz)/2 − dz² is +0.01, with z along the axis of Vzz. These counts move charge from anions to cations, so they compare only between sites with like neighbours, and to about 0.03 electron. A positive imbalance makes Vzz more positive, but uneven p orbitals, which aren't counted, often outweigh it.", "The isomer shift is against a source in Pt, from the density at the nucleus by a straight line that is fitted to the measured shifts of 12 sites. It misses those by nearly a fifth of their range, so the shift isn't given as a value."]}, "run_times": {"this_property": ["r²SCAN single point with electric field gradients (10 atoms, 1,960 k-points): 94 s on 4 vCPUs (Intel Xeon).", "r²SCAN single point with electric field gradients on a coarser k-mesh as a check (10 atoms, 924 k-points): 53 s on 4 vCPUs (Intel Xeon).", "r²SCAN single point (10 atoms, 450 k-points): 48 s on 4 vCPUs (Intel Xeon).", "Together these used 13 vCPU-minutes."]}}